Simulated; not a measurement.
{"formula": "InGa3Sb4", "space_group": "P-43m", "property": "shifts of the vibrations at Γ with pressure", "method": {"name": "harmonic modes at Γ, from force constants by displacements in r²SCAN+rVV10, in cells with 1% less and more volume, with the shape and atoms relaxed", "program": "The DFT code, with our own scripts for the modes and their slopes", "known_error": "In our tests on 14 insulators without moments, half of 62 measured slopes, all under 10 cm⁻¹ per GPa, were met within 0.4, and nine in ten within 1.1."}, "notes": ["A Grüneisen parameter is −d ln ν/d ln V, and a slope is that times the frequency over the bulk modulus, both at zero pressure and 0 K.", "Under 50 cm⁻¹ neither a Grüneisen parameter nor a slope counts as a value, since a small error in the forces can change them much.", "In our tests, two codes' Grüneisen parameters differed by up to 0.15 for lines above 170 cm⁻¹, and mostly by up to 0.4 for those from 90 to 150, and none under 90 was compared. For a line near 90 cm⁻¹ that pressure softens fast, they were −5.9 and −4.4.", "Polar modes are taken at their transverse frequencies.", "The values leave out spin–orbit coupling.", "The remaining notes are on the crystal's structure and ground state.", "With spin–orbit coupling a gap in r²SCAN+rVV10 is usually too narrow, so it needn't be nearer the real one than the gap without."], "caution": "The crystal's structure or ground state is in some doubt; see the notes after the results.", "values": {"highest_mode_slope_cm-1_per_GPa": 5.3, "highest_mode_gruneisen_parameter": 1.3, "least_gruneisen_parameter_of_modes_from_50_cm-1": -1.9, "modes": [{"frequency_cm-1": 47, "symmetry": "T2", "allowed_in": "Raman and infrared", "gruneisen_parameter": null, "slope_cm-1_per_GPa": null, "kinetic_energy_and_motion": "Sb 51%, In 30%, Ga 19%"}, {"frequency_cm-1": 55, "symmetry": "T1", "allowed_in": "neither Raman nor infrared", "gruneisen_parameter": -1.9, "slope_cm-1_per_GPa": -2.0, "kinetic_energy_and_motion": "Sb 57%, Ga 43%"}, {"frequency_cm-1": 153, "symmetry": "E", "allowed_in": "Raman", "gruneisen_parameter": 1.3, "slope_cm-1_per_GPa": 3.9, "kinetic_energy_and_motion": "Sb 100%"}, {"frequency_cm-1": 164, "symmetry": "A1", "allowed_in": "Raman", "gruneisen_parameter": 1.2, "slope_cm-1_per_GPa": 3.6, "kinetic_energy_and_motion": "Sb 100%"}, {"frequency_cm-1": 184, "symmetry": "T2", "allowed_in": "Raman and infrared", "gruneisen_parameter": 1.21, "slope_cm-1_per_GPa": 4.2, "kinetic_energy_and_motion": "In 53%, Sb 30%, Ga 16%; stretches In–Sb"}, {"frequency_cm-1": 197, "symmetry": "T1", "allowed_in": "neither Raman nor infrared", "gruneisen_parameter": 1.79, "slope_cm-1_per_GPa": 6.7, "kinetic_energy_and_motion": "Ga 57%, Sb 43%; stretches Ga–Sb"}, {"frequency_cm-1": 205, "symmetry": "T2", "allowed_in": "Raman and infrared", "gruneisen_parameter": 1.45, "slope_cm-1_per_GPa": 5.6, "kinetic_energy_and_motion": "Ga 76%, Sb 23%; stretches Ga–Sb"}, {"frequency_cm-1": 216, "symmetry": "T2", "allowed_in": "Raman and infrared", "gruneisen_parameter": 1.3, "slope_cm-1_per_GPa": 5.3, "kinetic_energy_and_motion": "Ga 63%, Sb 35%; stretches Ga–Sb"}], "bulk_modulus_GPa": 53}, "structure": {"cell": {"a": 6.211}, "sites": [["In", "1a", 0, 0, 0], ["Ga", "3c", 0, 0.5, 0.5], ["Sb", "4e", 0.2583, 0.2583, 0.2583]], "relaxed_in": "r²SCAN+rVV10", "starting_structure": "an ordered model of a disordered alloy, made by putting other elements into a structure from the Materials Project or the Crystallography Open Database and relaxing it with the learned potential PET-OMat"}, "ground_state": {"method": "r²SCAN+rVV10", "program": "dft", "energy_above_hull_meV_per_atom": 14, "magnetic_order": "none"}, "notes_on_the_results": {"notes": ["A separate calculation of its harmonic spectrum, by frozen waves, found no imaginary mode at its own wavevectors.", "The remaining notes are on the crystal's structure and ground state.", "In r²SCAN+rVV10, a gap as narrow as this crystal's is often half the real one, or less."]}, "run_times": {"this_property": ["r²SCAN+rVV10 relaxation in a fixed cell, 3 runs (8 atoms, 256 k-points): from 6 s (1 step) to 8 s (3 steps) on 16 vCPUs (AMD EPYC), summing to 20 s.", "r²SCAN+rVV10 finite-difference Γ-point phonons with their ground state, 4 runs (8 atoms): from 40 s (256 k-points) to 2.1 min (686 k-points) on 16 vCPUs (AMD EPYC), summing to 5.4 min.", "Together these used 92 vCPU-minutes."]}}